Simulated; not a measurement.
{"material": "monolayer PtSe₂ on AuAl₂(111)", "family": "contacts to monolayer semiconductors", "design": {"channel": "PtSe2", "contact": "AuAl2", "face": null}, "system": "monolayer PtSe₂ on AuAl₂(111)", "channel": "PtSe₂", "contact": "AuAl₂", "contact_structure": "fluorite", "contact_face": "(111)", "method": "One unstrained sheet on a slab of the contact, relaxed in r²SCAN+rVV10 by our DFT code, with 0.1 eV of Gaussian smearing, from a structure that the learned potential PET-MAD had chosen and relaxed. The Fermi level and the electrostatic potential are from r²SCAN+rVV10 single points in our DFT code. The work of separation is from r²SCAN+rVV10 single points on the whole and its two parts, in our DFT code. The free sheet's HSE06 band edges, from our DFT code, with corrections for spin–orbit coupling and the k-mesh from r²SCAN+rVV10 in VASP 6.6.1 (our patched build), are placed by the electrostatic potential at the sheet's innermost atoms. The values are the cells' weighted mean. The sheet can shift the work function even of this contact's underside, so that is taken from a single point on each bare slab, with the contact's atoms left in place, in r²SCAN+rVV10 in our DFT code. The change in the vacuum level is counted from that bare underside too, so it includes any change that the sheet makes by moving the contact's top atoms.", "check_against_measurements": {"summary": "Against published spectra of 18 monolayers on clean conductors (such as those of Bruix et al.), hole barriers were 0.20 eV off (root mean square, and 0.64 at worst), and the change from one channel to another 0.13 eV off, while three monolayer transistors' electron barriers (Xing et al. and Liu et al.) were 0.16 to 0.63 eV under the calculated ones. The change from one contact to another is much less sure: in those spectra it was 0.23 eV off, no better than predicting no change (0.20), and in devices, mostly of thicker flakes that were calculated as one sheet, it was 0.34 eV off against 0.42, a gain that rests on one laboratory's series, with only 5 of 14 large calculated changes measured at half their size or more. One more measured contact gave no result, as its relaxation didn't settle. A later comparison, with one spectrum each of MoSSe, WSSe, PtTe₂, phosphorene, arsenene and PbI₂ (such as that of Sakano et al.), was worse: their hole barriers were 0.38 eV off (0.73 for phosphorene), and a change of channel 0.41 eV, against 0.73 for predicting none. Beyond those, only the dichalcogenides of Mo and W, PtSe₂, InSe and GaSe were compared. The other properties, the metallic compounds and most of the other contacts weren't.", "properties": {"electron barrier": {"bar": "missed, with an error of 0.23 eV in a change of contact in spectra, against 0.20 for predicting no change, though it met the bar in devices and, over all the spectra, for a change of channel", "least_change_taken_as_resolved": "0.45 eV"}, "hole barrier": {"bar": "missed, with an error of 0.23 eV in a change of contact in spectra, against 0.20 for predicting no change, though it met the bar in devices and, over all the spectra, for a change of channel", "least_change_taken_as_resolved": "0.45 eV"}}, "failed": {"a barrier's change between two contacts, against spectra": "an error in a change of 0.23 eV, against a bar of 0.40 and 0.20 for predicting no change, though it beat that against devices"}}, "limits": "This is an ideal, clean and static contact to an undoped sheet, unlike a metal that is evaporated straight onto one. The free sheet's edges are moved rigidly, which leaves out the contact's screening of the gap and the mixing of their states. Barriers read from transistors can be far lower. Only pure Fe, Co and Ni have spin, and no charge density wave is looked for, though a contact's free top layer can relax into one. A thin slab's work function and the change in its vacuum level swing with its thickness, and the sheet can settle differently on each slab. Here the two slabs' changes are 0.08 eV apart (1.9% of the work function).", "caution": "Some of these results are doubtful; see the notes after them.", "definitions": "The electron barrier is the sheet's conduction edge less the Fermi level, and the hole barrier the Fermi level less its valence edge. The spacing is between the two facing planes of atoms. The work of separation parts the two without letting either relax.", "free_sheet": {"structure": "1T", "lattice_A": [3.684, 3.684], "ionisation_energy_eV": 5.874, "electron_affinity_eV": 4.133}, "values": {"electron_barrier_eV": null, "hole_barrier_eV": null, "work_function_of_slab_underside_eV": 4.346, "vacuum_level_change_on_adding_sheet_eV": 0.514, "rigid_work_of_separation_J_per_m2": 0.916, "spacing_between_outer_planes_A": 2.345}, "cells": [{"contact_thickness": "9 planes", "contact_strains": [0.0035, 0.0035], "area_A2": 47.03, "weight": 0.5, "values": {"electron_barrier_eV": null, "hole_barrier_eV": null, "work_function_of_slab_underside_eV": 4.272, "vacuum_level_change_on_adding_sheet_eV": 0.555, "rigid_work_of_separation_J_per_m2": 0.992, "spacing_between_outer_planes_A": 2.343}, "largest_force_eV_per_A": 0.015, "structure_from_learned_potential": {"cell_A": [[7.369, 0.0, 0.0], [-3.684, 6.382, 0.0], [0.0, 0.0, 27.347]], "symbols": ["Pt", "Se", "Se", "Pt", "Se", "Se", "Pt", "Se", "Se", "Pt", "Se", "Se", "Al", "Al", "Al", "Au", "Au", "Au", "Al", "Al", "Al", "Al", "Al", "Al", "Au", "Au", "Au", "Al", "Al", "Al", "Al", "Al", "Al", "Au", "Au", "Au", "Al", "Al", "Al"], "positions_A": [[2.48, 4.236, 18.976], [2.461, 6.368, 20.323], [4.261, 5.348, 17.624], [0.636, 7.428, 18.981], [0.65, 9.566, 20.324], [2.477, 8.491, 17.641], [6.167, 4.236, 18.982], [6.164, 6.361, 20.346], [7.99, 5.228, 17.625], [4.321, 7.424, 18.982], [4.328, 9.535, 20.326], [6.231, 8.517, 17.628], [0.044, -0.106, 15.293], [3.576, 2.136, 15.286], [0.065, 4.337, 15.288], [2.457, 4.25, 14.451], [-1.227, 6.376, 14.491], [-1.227, 2.122, 14.661], [1.205, 2.114, 13.724], [-2.438, 4.233, 13.722], [1.236, 6.4, 13.724], [2.456, 4.254, 11.929], [-1.228, 6.382, 11.929], [-1.228, 2.127, 11.929], [1.228, 2.127, 11.115], [-2.456, 4.254, 11.115], [1.228, 6.382, 11.115], [0.0, 0.0, 10.209], [3.684, 2.127, 10.209], [0.0, 4.254, 10.209], [1.228, 2.127, 8.512], [-2.456, 4.254, 8.512], [4.913, 0.0, 8.512], [0.0, 0.0, 7.586], [3.684, 2.127, 7.586], [0.0, 4.254, 7.586], [2.456, 4.254, 7.0], [-1.228, 6.382, 7.0], [-1.228, 2.127, 7.0]]}, "structure_after_dft": {"cell_A": [[7.369, 0.0, 0.0], [-3.684, 6.382, 0.0], [0.0, 0.0, 27.347]], "symbols": ["Pt", "Se", "Se", "Pt", "Se", "Se", "Pt", "Se", "Se", "Pt", "Se", "Se", "Al", "Al", "Al", "Au", "Au", "Au", "Al", "Al", "Al", "Al", "Al", "Al", "Au", "Au", "Au", "Al", "Al", "Al", "Al", "Al", "Al", "Au", "Au", "Au", "Al", "Al", "Al"], "positions_A": [[2.468, 4.242, 18.954], [2.412, 6.378, 20.294], [4.253, 5.342, 17.586], [0.604, 7.459, 18.96], [0.662, 9.606, 20.295], [2.469, 8.496, 17.632], [6.188, 4.247, 18.962], [6.153, 6.368, 20.31], [7.991, 5.238, 17.588], [4.299, 7.4, 18.96], [4.334, 9.504, 20.296], [6.214, 8.526, 17.589], [0.026, -0.088, 15.257], [3.607, 2.144, 15.254], [0.065, 4.31, 15.256], [2.461, 4.249, 14.42], [-1.224, 6.376, 14.485], [-1.224, 2.122, 14.629], [1.204, 2.116, 13.765], [-2.434, 4.229, 13.765], [1.24, 6.403, 13.765], [2.456, 4.254, 11.889], [-1.228, 6.382, 11.889], [-1.228, 2.127, 11.889], [1.228, 2.127, 11.15], [-2.456, 4.254, 11.15], [1.228, 6.382, 11.15], [0.0, 0.0, 10.288], [3.684, 2.127, 10.288], [0.0, 4.254, 10.288], [1.228, 2.127, 8.501], [-2.456, 4.254, 8.501], [4.913, 0.0, 8.501], [0.0, 0.0, 7.692], [3.684, 2.127, 7.692], [0.0, 4.254, 7.692], [2.456, 4.254, 6.999], [-1.228, 6.382, 6.999], [-1.228, 2.127, 6.999]]}}, {"contact_thickness": "12 planes", "contact_strains": [0.0035, 0.0035], "area_A2": 47.03, "weight": 0.5, "values": {"electron_barrier_eV": null, "hole_barrier_eV": null, "work_function_of_slab_underside_eV": 4.42, "vacuum_level_change_on_adding_sheet_eV": 0.473, "rigid_work_of_separation_J_per_m2": 0.839, "spacing_between_outer_planes_A": 2.348}, "largest_force_eV_per_A": 0.032, "structure_from_learned_potential": {"cell_A": [[7.369, 0.0, 0.0], [-3.684, 6.382, 0.0], [0.0, 0.0, 30.826]], "symbols": ["Pt", "Se", "Se", "Pt", "Se", "Se", "Pt", "Se", "Se", "Pt", "Se", "Se", "Al", "Al", "Al", "Au", "Au", "Au", "Al", "Al", "Al", "Al", "Al", "Al", "Au", "Au", "Au", "Al", "Al", "Al", "Al", "Al", "Al", "Au", "Au", "Au", "Al", "Al", "Al", "Al", "Al", "Al", "Au", "Au", "Au", "Al", "Al", "Al"], "positions_A": [[6.161, -0.02, 22.461], [6.158, 2.106, 23.826], [7.985, 0.972, 21.104], [4.316, 3.169, 22.461], [4.323, 5.28, 23.804], [6.226, 4.26, 21.105], [9.843, -0.02, 22.453], [9.824, 2.111, 23.802], [11.626, 1.093, 21.103], [7.999, 3.172, 22.46], [8.013, 5.31, 23.802], [9.841, 4.235, 21.122], [0.066, 0.08, 18.766], [3.729, 2.018, 18.769], [-0.109, 4.26, 18.763], [2.458, 4.246, 18.147], [-1.227, 6.374, 17.926], [-1.226, 2.118, 17.966], [1.238, 2.145, 17.204], [-2.482, 4.239, 17.203], [1.248, 6.355, 17.203], [2.456, 4.254, 15.399], [-1.228, 6.382, 15.399], [-1.228, 2.127, 15.399], [1.228, 2.127, 14.593], [-2.456, 4.254, 14.593], [1.228, 6.382, 14.593], [0.0, 0.0, 13.692], [3.684, 2.127, 13.692], [0.0, 4.254, 13.692], [1.228, 2.127, 11.981], [-2.456, 4.254, 11.981], [4.913, 0.0, 11.981], [0.0, 0.0, 11.1], [3.684, 2.127, 11.1], [0.0, 4.254, 11.1], [2.456, 4.254, 10.221], [-1.228, 6.382, 10.221], [-1.228, 2.127, 10.221], [7.369, 0.0, 8.509], [3.684, 2.127, 8.509], [0.0, 4.254, 8.509], [2.456, 4.254, 7.587], [-1.228, 6.382, 7.587], [-1.228, 2.127, 7.587], [1.228, 2.127, 7.0], [-2.456, 4.254, 7.0], [4.913, 0.0, 7.0]]}, "structure_after_dft": {"cell_A": [[7.369, 0.0, 0.0], [-3.684, 6.382, 0.0], [0.0, 0.0, 30.826]], "symbols": ["Pt", "Se", "Se", "Pt", "Se", "Se", "Pt", "Se", "Se", "Pt", "Se", "Se", "Al", "Al", "Al", "Au", "Au", "Au", "Al", "Al", "Al", "Al", "Al", "Al", "Au", "Au", "Au", "Al", "Al", "Al", "Al", "Al", "Al", "Au", "Au", "Au", "Al", "Al", "Al", "Al", "Al", "Al", "Au", "Au", "Au", "Al", "Al", "Al"], "positions_A": [[6.169, -0.009, 22.421], [6.152, 2.111, 23.78], [7.986, 0.979, 21.062], [4.308, 3.155, 22.419], [4.316, 5.26, 23.754], [6.214, 4.266, 21.063], [9.836, -0.016, 22.424], [9.799, 2.126, 23.753], [11.622, 1.087, 21.061], [7.979, 3.185, 22.42], [8.024, 5.327, 23.754], [9.836, 4.238, 21.087], [0.064, 0.055, 18.72], [3.708, 2.026, 18.722], [-0.09, 4.267, 18.72], [2.455, 4.243, 18.083], [-1.229, 6.37, 17.887], [-1.229, 2.116, 17.952], [1.231, 2.14, 17.199], [-2.48, 4.235, 17.199], [1.246, 6.357, 17.199], [2.456, 4.254, 15.378], [-1.228, 6.382, 15.378], [-1.228, 2.127, 15.378], [1.228, 2.127, 14.585], [-2.456, 4.254, 14.585], [1.228, 6.382, 14.585], [0.0, 0.0, 13.739], [3.684, 2.127, 13.739], [0.0, 4.254, 13.739], [1.228, 2.127, 11.953], [-2.456, 4.254, 11.953], [4.913, 0.0, 11.953], [0.0, 0.0, 11.143], [3.684, 2.127, 11.143], [0.0, 4.254, 11.143], [2.456, 4.254, 10.303], [-1.228, 6.382, 10.303], [-1.228, 2.127, 10.303], [7.369, 0.0, 8.525], [3.684, 2.127, 8.525], [0.0, 4.254, 8.525], [2.456, 4.254, 7.693], [-1.228, 6.382, 7.693], [-1.228, 2.127, 7.693], [1.228, 2.127, 7.027], [-2.456, 4.254, 7.027], [4.913, 0.0, 7.027]]}}], "notes_on_the_results": {"why_null": "Values of electron_barrier_eV and hole_barrier_eV that aren't known to be sound are left out.", "notes": ["some of the sheet's atoms lie about a bond's length from the contact's, so mixed states may lie in its gap"]}, "run_times": ["starting structure from the learned potential PET-MAD, 2 runs (39 to 48 atoms): 24 to 35 s each on 16 vCPUs (AMD EPYC).", "r²SCAN+rVV10 relaxation in our DFT code, 2 runs (39 to 48 atoms): 94 to 97 s each on 16 vCPUs (AMD EPYC).", "r²SCAN+rVV10 single point in our DFT code, 2 runs (39 to 48 atoms): 89 to 111 s each on 16 vCPUs (AMD EPYC).", "r²SCAN+rVV10 single points on the whole and its two parts in our DFT code, 2 runs (39 to 48 atoms): 61 to 81 s each on 16 vCPUs (AMD EPYC).", "single point in r²SCAN+rVV10, in our DFT code, 2 runs (27 to 36 atoms): 62 to 66 s each on 8 vCPUs (AMD EPYC, Intel Xeon)."]}